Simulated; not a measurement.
{"series": "A radical breaks one of a surface atom's bonds (the etchant: Cl; the surface: Si(100)-(2×1), with one Cl on each dimer atom; the site: 1; the bond: to *SiCl (a dimer bond); the atom's end groups: Cl; the atom's bonds to the solid: 3; the atom that the radical attacks: the reacting one)", "what_changes": "the reacting element", "about": "These values are gathered from the members' own records, and the series may have further members that aren't given here. A pair of members is compared in the methods that have both. The methods disagree on it if two put it in opposite orders, each by more than any stated margin, and it's otherwise too close to tell if one is within that margin. Signs are counted likewise. A percentage is null where the mean size is within the margin. Agreement between methods doesn't show that they're right.", "quantities": [{"quantity": "the adsorption energy, in eV", "methods_and_checks": [{"for": ["Ge"], "about": "Plane-wave PAW DFT on slabs in the DFT code, with no zero-point terms. A learned potential proposed the structures, r²SCAN+rVV10 converged them, and any other method is a single point on those. For five abstractions of H from silanes and germane by H or Br atoms in the gas, whose measured activation energies are 0.03 to 0.22 eV, r²SCAN+rVV10 and HSE06-D3(BJ) gave no barrier, and CCSD(T) on r²SCAN+rVV10's paths was 67% too low, so all missed our mark. The highest step of one atom's removal didn't predict the measured activation energies of eight whole etches of Si and SiO₂, and missed our mark. Three of those, all by halogens or their atoms, had a stage for which no path to a stable product was found, and the other five were off by 0.8 eV on average (about 80%). RPBE has no dispersion term, so can put a state that dispersion binds, as it does a large adsorbed molecule, far too high. The methods' agreement is therefore also counted without it."}, {"for": ["Si", "Sn"], "about": "Plane-wave PAW DFT on slabs in the DFT code, with no zero-point terms. A learned potential proposed the structures, r²SCAN+rVV10 converged them, and any other method is a single point on those. For five abstractions of H from silanes and germane by H or Br atoms in the gas, whose measured activation energies are 0.03 to 0.22 eV, r²SCAN+rVV10 and HSE06-D3(BJ) gave no barrier, and CCSD(T) on r²SCAN+rVV10's paths was 67% too low, so all missed our mark. The highest step of one atom's removal didn't predict the measured activation energies of eight whole etches of Si and SiO₂, and missed our mark. Three of those, all by halogens or their atoms, had a stage for which no path to a stable product was found, and the other five were off by 0.8 eV on average (about 80%). RPBE has no dispersion term, so can put a state that dispersion binds, as it does a large adsorbed molecule, far too high. The methods' agreement is therefore also counted without it. A value “on a cluster” is a hybrid's on the slab, corrected to the named method on a cluster that is cut from it, and so isn't independent of that hybrid's."}], "members": [{"member": "Ge", "note": "Its own record lists a doubt. A search for the etchant's first reaction there has a record of its own. One of its states has partly filled levels, and so no true spin state.", "r²SCAN+rVV10": -0.36, "HSE06-D3(BJ)": -0.29, "rev-vdW-DF2": -0.47, "RPBE": -0.16}, {"member": "Si", "note": "Its own record lists a doubt.", "r²SCAN+rVV10": -0.3, "CCSD(T) on a cluster": -0.07, "HSE06-D3(BJ)": -0.23, "rev-vdW-DF2": -0.41, "RPBE": -0.12, "ωB97M-V on a cluster": -0.14}, {"member": "Sn", "note": "Its own record lists a doubt.", "r²SCAN+rVV10": -0.37, "HSE06-D3(BJ)": -0.28, "rev-vdW-DF2": -0.48, "RPBE": -0.17, "ωB97M-V on a cluster": -0.17}], "agreement": {"margin": 0.03, "all methods but RPBE and CCSD(T) on a cluster and ωB97M-V on a cluster": {"on_each_member's_sign": {"agree": 3, "disagree": 0}, "on_each_pair's_order": {"agree": 2, "disagree": 0, "too_close_to_tell": 1}}, "all methods": {"on_each_member's_sign": {"agree": 3, "disagree": 0}, "on_each_pair's_order": {"agree": 1, "disagree": 0, "too_close_to_tell": 2}}, "HSE06-D3(BJ) against r²SCAN+rVV10": {"on_each_member's_sign": {"agree": 3, "disagree": 0}, "on_each_pair's_order": {"agree": 2, "disagree": 0, "too_close_to_tell": 1}, "mean_difference": 0.0767, "mean_absolute_difference_as_percent_of_the_mean_size": 22.3, "mean_absolute_difference_in_changes_between_members_as_percent_of_their_mean_size": 28.6}, "rev-vdW-DF2 against r²SCAN+rVV10": {"on_each_member's_sign": {"agree": 3, "disagree": 0}, "on_each_pair's_order": {"agree": 2, "disagree": 0, "too_close_to_tell": 1}, "mean_difference": -0.11, "mean_absolute_difference_as_percent_of_the_mean_size": 32.0, "mean_absolute_difference_in_changes_between_members_as_percent_of_their_mean_size": 0.0}, "RPBE against r²SCAN+rVV10": {"on_each_member's_sign": {"agree": 3, "disagree": 0}, "on_each_pair's_order": {"agree": 2, "disagree": 0, "too_close_to_tell": 1}, "mean_difference": 0.193, "mean_absolute_difference_as_percent_of_the_mean_size": 56.3, "mean_absolute_difference_in_changes_between_members_as_percent_of_their_mean_size": 28.6}, "ωB97M-V on a cluster against r²SCAN+rVV10": {"on_each_member's_sign": {"agree": 2, "disagree": 0}, "on_each_pair's_order": {"agree": 0, "disagree": 0, "too_close_to_tell": 1}, "mean_difference": 0.18, "mean_absolute_difference_as_percent_of_the_mean_size": 53.7, "mean_absolute_difference_in_changes_between_members_as_percent_of_their_mean_size": 57.1}}}]}